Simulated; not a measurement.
{"formula": "LaNiZnGa2", "space_group": "Imm2", "property": "plasma frequency and Fermi velocity", "method": {"name": "r²SCAN", "program": "The DFT code and BoltzTraP2 26.3.1", "known_error": "In our tests on 28 metals, its plasma frequencies missed the measured ones by 13% in the median and were mostly too high, most of all in the magnets Fe and FeSn, at 1.7 and 2.6 times the measured."}, "notes": ["BoltzTraP2 interpolated the bands from 363 irreducible k-points. The sums over the Fermi surface are at 300 K, without spin–orbit coupling. The plasma frequency is Drude's, unscreened. All electrons are taken to have one mean free path λ, which isn't calculated. Correlations that make electrons heavier are left out."], "structure": {"cell": {"a": 4.256, "b": 4.256, "c": 10.257}, "sites": [["La", "2a", 0, 0, 0], ["Ni", "2a", 0, 0, 0.3742], ["Zn", "2b", 0, 0.5, 0.2548], ["Ga", "2a", 0, 0, 0.6044], ["Ga", "2b", 0, 0.5, 0.7592]], "relaxed_in": "r²SCAN", "starting_structure": "a calculated one from the Alexandria database"}, "values": {"plasma_frequency_eV": 4.73, "rms_fermi_velocity_1e5_m_per_s": 5.34, "resistivity_times_mean_free_path_1e-16_ohm_m2": 12.4, "lowest_plasma_frequency_eV": 4.24, "highest_plasma_frequency_eV": 5.02, "resistivity_times_mean_free_path_along_best_axis_1e-16_ohm_m2": 10.9, "resistivity_times_mean_free_path_along_worst_axis_1e-16_ohm_m2": 16.5}, "ground_state": {"method": "r²SCAN", "program": "dft", "energy_above_hull_meV_per_atom": 47, "magnetic_order": "none"}, "notes_on_the_results": {"notes": ["The plasma frequency is 5.02 eV along a, 4.90 along b and 4.24 along c, with a root mean square of 4.73. On their own k-mesh, these sums have 0.56 states per eV and atom at the Fermi level.", "The resistivity times λ is 10.9 × 10⁻¹⁶ Ω m² along b, 11.1 along a and 16.5 along c, with a harmonic mean of 12.4."]}, "run_times": {"this_property": ["r²SCAN single point with band energies, 3 runs (5 atoms, 480 k-points): from 25 s (bands at 363 k-points) to 34 s (bands at 152 k-points) on 4 vCPUs, summing to 86 s.", "BoltzTraP2, band interpolation and Boltzmann transport, 2 runs (5 atoms, 4 bands): 9 s (152 irreducible k-points) and 9 s (363 irreducible k-points) on 4 vCPUs (AMD EPYC).", "Together these used 6.9 vCPU-minutes."]}}